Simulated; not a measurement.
{"fragment": "CHOH", "formula": "CH2O", "face": "NiSi₂(111)", "about": "Part of a network of reactions for the thermal atomic layer deposition of NiSi2 on itself. The slab was cut from the crystal at rev-vdW-DF2's lattice (a = 5.437 Å), and is 10.9 Å thick, with its lowest 50% of atoms held and Si outermost. In rev-vdW-DF2 it had the lowest surface energy of 18 endings of 9 low-index faces that aren't polar, each in its smallest cell, at chemical potentials midway between those of the film's equilibria with its two neighbouring solids. In rev-vdW-DF2's tests of this slab with Cl, CO and an adatom, a finer k-mesh than the energies' moved an energy of adsorption by up to 0.02 eV (2.5%), a wider cell (where the site was the same) by 0.009 eV (1.1%), and more held layers by 0.01 eV (1.2%), where the percentages are of those energies' mean size.", "method": "Plane-wave PAW DFT. rev-vdW-DF2 made the structures and vibrations, from starts that learned potentials proposed, and r²SCAN+rVV10, optB88-vdW and RPBE are single points on those structures. optB88-vdW is close kin to rev-vdW-DF2, so their agreement shows little, and RPBE has no dispersion, so it binds large fragments too weakly. A star marks what is adsorbed. Each fragment is alone in its cell on a clean face, where a film that grows is crowded and rough. Energies are electronic, with no zero-point energy unless they say so. The slab is Ni36Si72, with its lowest 54 atoms held, in a cell of 1.15 nm² by 27.5 Å, with a dipole correction. Its k-mesh is 2×2 shifted for structures and 3×3 shifted for energies, which are extrapolated from a Gaussian smearing of 0.2 eV. Each energy had a search for lower electronic states. rev-vdW-DF2's also tested for a magnet, and the other methods have spin only where it found one. Free molecules and solids were relaxed in rev-vdW-DF2 too, in cells and meshes of their own, and each method has one cutoff for them and the slab. Atoms count as bonded within 1.22 times the sum of their covalent radii plus 0.1 Å, and hollows of different stacking aren't told apart. Wavenumbers are with the slab held still, so by the reduced mass the stretch of a bond to one of its atoms is too low, by up to about half where that atom is much the lighter.", "search": "The learned potential PET-MAD relaxed 40 starts, which were made by docking it at random sites. It then tried 16 changes to the lowest. Another learned potential relaxed 96 more starts. DFT relaxed 3 of the proposed structures.", "known_errors": ["Against 9 binding energies of H, O and small molecules on Ru, Rh and Ir, derived from measurements, the mean absolute error was 0.33 eV (29% of the mean size) in rev-vdW-DF2, 0.49 (43%) in r²SCAN+rVV10, 0.33 (29%) in optB88-vdW and 0.29 (25%) in RPBE. In rev-vdW-DF2, all of them were too strong. RPBE's error is mostly that of NH₃ and two alkanes, which it binds too weakly or not at all. In rev-vdW-DF2, 7 differences between them of over 0.2 eV (0.61 on average) were 25% off, and 100% had the right sign. So rev-vdW-DF2 missed our pass mark (0.2 eV and 25%, with differences under 50% off and 85% right in sign). Trends between faces are barely tested. No measured case had a halogen, a precursor or a large ligand, or was on Mo or a compound.", "A random 75 early fragments were searched again, about three times as hard and from another seed. In rev-vdW-DF2 that found a state over 0.1 eV lower (3% of a mean formation energy) in 6 of them, by at most 0.8 eV. The larger ones among them had had about 50 to 65 starts on PET-MAD, where later ones have 112."], "formation_energy_eV": {"reaction": "CH4(g) + H2O(g) → CHOH* + 2 H2(g)", "rev-vdW-DF2": 1.93, "r²SCAN+rVV10": 2.07, "optB88-vdW": 1.89, "RPBE": 2.52, "range": "0.63 eV, 30% of their mean size (0.18 eV without RPBE)", "signs": "agree"}, "in_rev-vdW-DF2": {"bonded": "C to 1 Si", "bonds_to_the_slab_Å": {"C1–Si(s)": [1.83]}, "own_bonds_Å": {"C1–H2": 1.1, "C1–O3": 1.35, "O3–H4": 0.99}, "bader_charge_e": -0.65, "bader_charges_e": {"C1": -0.2, "H2": 0.07, "O3": -1.06, "H4": 0.54}, "work_function_eV": {"clean": 4.74, "with_it": 4.76}, "largest_move_of_a_slab_atom_Å": 0.09, "poses_and_their_eV_above_it_on_the_structures_mesh": [["C to 1 Si", 0.0], ["C to 1 Ni and 1 Si", 0.12]], "structure_Å": "C1 0.00 0.00 1.45; H2 -0.15 0.96 1.95; O3 0.69 -0.86 2.24; H4 0.68 -1.76 1.84; Si(s) -1.01 -0.47 -0.01"}, "run_times": ["a search for a fragment's poses with the learned potential PET-MAD (112 atoms): 293 s on 16 vCPUs (AMD EPYC).", "relaxations with a learned potential, and not DFT (112 atoms): 5 s on one shared H100.", "rev-vdW-DF2 relaxation of a slab, 4 runs (108 to 112 atoms): 33 to 166 s each on 16 vCPUs (AMD EPYC).", "rev-vdW-DF2 single point on a slab, with a search for lower electronic states, 3 runs (108 to 112 atoms): 26 to 399 s each on 16 vCPUs (AMD EPYC).", "r²SCAN+rVV10 single point on a slab, with a search for lower electronic states, 2 runs (108 to 112 atoms): 128 to 254 s each on 16 vCPUs (AMD EPYC).", "optB88-vdW single point on a slab, with a search for lower electronic states, 2 runs (108 to 112 atoms): 47 to 49 s each on 16 vCPUs (AMD EPYC).", "RPBE single point on a slab, with a search for lower electronic states, 2 runs (108 to 112 atoms): 45 to 84 s each on 16 vCPUs (AMD EPYC).", "rev-vdW-DF2 force constants of an adsorbate by finite differences in the DFT code (112 atoms): 651 s on 16 vCPUs (AMD EPYC)."]}